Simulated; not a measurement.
{"property": "how strain changes a point defect's energies", "host": "B2 NiAl", "formula": "NiAl", "defect": "Be on a site of Ni", "symbol": "Be_Ni", "method": "Plane-wave PAW DFT, in a supercell of 128 sites with 6×6×6 k-points, Methfessel–Paxton smearing of 0.2 eV and the defect's own symmetry, at 0 K and without vibrations, dispersion or spin–orbit coupling. It started on that site and was rattled and relaxed, and no other site was searched. PBEsol relaxed the atoms to 0.005 eV/Å without strain, and to 0.01 at each strain of the series. r²SCAN and RPBE each moved the atoms again, without strain. Each method has its own lattice and elastic constants, and its cutoff's middle is 390 eV in PBEsol, 570 eV in r²SCAN and 390 eV in RPBE. Each relaxed cell was searched for lower electronic states of that symmetry. A strained one starts from the unstrained structure and magnetic order, so another form may come lower under strain. Dipoles come from the stress less the perfect supercell's, averaged over the defect's own symmetry.", "known_error": "On about 4×4×4 k-points the main method (PBEsol, or RPBE in Fe, Co and Ni) missed 63 measured volumes of solutes and vacancies in elemental metals by just over 25% of their mean size on average, with every clear sign right, which narrowly fails a mark that was set beforehand. It was worst in iron and for both vacancies that were checked, whose contractions came out about twice the measured ones. No compound was checked. The series' departures from straight lines depend on the k-mesh, and are unsure.", "definitions": "Strain and stress are positive in tension. The conventional cell's a lies along x and its b in the plane of x and y, and tensors are listed as xx, yy, zz, yz, xz and xy. The elastic dipole is minus the formation energy's slope in the strain, with the atoms' chemical potentials fixed. The relaxation volume is that energy's slope in the pressure, where 1 Å³ is 6.24 meV/GPa. It's the crystal's change of volume at a fixed number of sites. An atom's listed neighbours are only its nearest, and may leave out bonds that are over about a tenth longer. Under biaxial strain the crystal is a film on the named plane with a free face, and under uniaxial stress a bar along the named direction with free sides, both by linear elasticity.", "notes": [], "host_crystal": {"space_group": "Pm-3m", "a_b_c_Å": {"PBEsol": [2.862, 2.862, 2.862], "r²SCAN": [2.864, 2.864, 2.864], "RPBE": [2.916, 2.916, 2.916]}, "volume_per_atom_Å3": {"PBEsol": 11.72, "r²SCAN": 11.74, "RPBE": 12.4}, "bulk_modulus_GPa": {"PBEsol": 173, "r²SCAN": 176, "RPBE": 149}, "elastic_constants_in_PBEsol_GPa": {"C11": 225, "C12": 147, "C44": 128}}, "structure_in_PBEsol": {"point_group_within_0.04_Å": "m-3m", "in_words": "One Be has 8 Al at 2.50 Å, and lies on a site of Ni, which in the perfect crystal has 8 neighbours at a mean 2.48 Å.", "nearest_atoms_Å": ["Be 0.00 0.00 0.00", "Al 1.44 1.44 1.44", "Al -1.44 1.44 1.44", "Al -1.44 -1.44 1.44", "Al 1.44 1.44 -1.44", "Al -1.44 1.44 -1.44", "Al 1.44 -1.44 1.44", "Al -1.44 -1.44 -1.44", "Al 1.44 -1.44 -1.44"]}, "Bader_charges_and_volumes_in_PBEsol": "Be +0.16 e and 8.6 Å³; the perfect host's Al +1.74 e and 6.2 Å³; the perfect host's Ni -1.74 e and 17.2 Å³", "elastic_dipole_eV": {"PBEsol": [-0.1, -0.1, -0.1, 0.0, 0.0, 0.0], "r²SCAN": [-0.2, -0.2, -0.2, 0.0, 0.0, 0.0], "RPBE": [-0.5, -0.5, -0.5, 0.0, 0.0, 0.0]}, "relaxation_volume_Å3": {"PBEsol": -0.1, "r²SCAN": -0.1, "RPBE": -0.5}, "slopes_of_the_formation_energy": {"meV_per_%_of_biaxial_strain": {"(0 0 1)": {"PBEsol": 1, "r²SCAN": 1, "RPBE": 3}}, "meV_per_%_of_strain_under_uniaxial_stress": {"[1 0 0]": {"PBEsol": 0, "r²SCAN": 0, "RPBE": 1}}}, "agreement_of_the_methods": "Each of the defect's volumes and slopes has 3 methods. All are close to zero in every method.", "series_in_PBEsol": {"hydrostatic_pressure": {"volume_change_%": [-1.5, 0.0, 1.5], "pressure_GPa": [2.68, 0.0, -2.5], "defect": {"change_in_formation_energy_meV": [-3, 0, 0.0], "mean_distance_from_Be_to_its_8_nearest_Al_Å": [2.486, 2.5, 2.514]}}, "biaxial_strain_on_(0 0 1)": {"strain_%": [-2.0, -1.0, 0.0, 1.0, 2.0], "stress_GPa": [-3.42, -1.75, 0.0, 1.86, 3.87], "volume_change_per_unit_strain": 0.69, "defect": {"change_in_formation_energy_meV": [-10, -5, 0, -4, -9], "mean_distance_from_Be_to_its_8_nearest_Al_Å": [2.487, 2.494, 2.5, 2.506, 2.514]}}, "uniaxial_stress_along_[1 0 0]": {"strain_%": [-1.0, 0.0, 1.0], "stress_GPa": [-1.16, 0.0, 1.02], "volume_change_per_unit_strain": 0.21, "defect": {"change_in_formation_energy_meV": [-2, 0, -1], "mean_distance_from_Be_to_its_8_nearest_Al_Å": [2.499, 2.5, 2.502]}}}, "run_times": ["PBEsol relaxation, in the DFT code (128 atoms): 41 s on 32 vCPUs (AMD EPYC 9755).", "PBEsol relaxation and search for lower states of the perfect supercell, in the DFT code (128 atoms): 56 s on 32 vCPUs (AMD EPYC).", "PBEsol relaxation and search for lower states, in the DFT code (128 atoms): 86 s on 32 vCPUs (AMD EPYC).", "PBEsol relaxations and searches for lower states under strain of the perfect supercell, in the DFT code, 3 runs (128 atoms): 116 to 393 s each on 32 vCPUs (AMD EPYC).", "PBEsol relaxations and searches for lower states under strain, in the DFT code, 3 runs (128 atoms): 506 to 562 s each on 32 vCPUs (AMD EPYC, Intel Xeon).", "r²SCAN relaxation and search for lower states of the perfect supercell, in the DFT code (128 atoms): 123 s on 32 vCPUs (AMD EPYC).", "r²SCAN relaxation and search for lower states, in the DFT code (128 atoms): 356 s on 32 vCPUs (AMD EPYC 9755).", "RPBE relaxation and search for lower states of the perfect supercell, in the DFT code (128 atoms): 76 s on 32 vCPUs (AMD EPYC).", "RPBE relaxation and search for lower states, in the DFT code (128 atoms): 111 s on 32 vCPUs (Intel Xeon)."]}